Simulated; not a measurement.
{"material": "amorphous SiO₂/largely crystalline HfO₂ with an oxide layer of 75% Mg and 25% Ta", "family": "dipole layers between amorphous silica and largely crystalline hafnia", "design": {"dopant": "Mg", "codopant": "Ta", "share": 25}, "added_cations_1e14_per_cm2": {"Mg": 5.44, "Ta": 1.81}, "method": "Learned potentials made this structure. NEP89 quenched the two films, and PET-MAD relaxed them, and then, with every mass set to 25 u, melted the middle of the stack at 5000 K, held it at 3200 K for 4.5 ps, cooled it to 1400 K in 9 ps and then to 100 K, and relaxed it. r²SCAN at 500 eV (PAW, Γ point, dipole correction) then relaxed it for up to 12 steps, towards 0.12 eV/Å. Atoms tagged 0 stayed where the potentials put them, and those tagged 2 moved as one body. The undoped stacks' and crystalline oxides' values were calculated beforehand in the DFT code, with the same PAW files. A threshold shift is the vacuum step of a blank, which is the same stack with a layer of HfO₂, less this stack's.", "check_against_measurements": "This method missed its check: for six elements, differences between mean shifts were 0.32 V off, where 0.25 was allowed and predicting no change gives 0.44. That supports a large change's direction, and not its size. The other quantities are unchecked.", "limits": "There is no silicon channel, gate metal or fixed charge, and the layer was put at the interface by hand. The potentials have no explicit long-range electrostatics. PET-MAD's energies favour large dipoles more than r²SCAN's do, so it probably exaggerates differences between layers. The slab's free faces can set its gap. The melt's height is fixed by an assumed volume for each oxide, which the added thickness mostly repeats.", "note": "This is one small glass. Its step scatters from glass to glass by 0.6 to 1.2 V, depending on the layer, so only the mean of many is a prediction. A state's shares are as the DFT code divides it among the atoms, and another division would give other shares.", "zero_of_the_shifts": "The blank only adds HfO₂ to HfO₂, which should shift nothing, yet its vacuum step lies 0.26 ± 0.05 V from that of the stack with no layer, for an unknown cause. So the zero of these shifts is unsure by about that much, and those from the blank were mostly more negative than the measured ones.", "threshold_shift_of_all_cells_V": {"mean": -0.267, "standard_error": 0.081, "cells": 128, "mean_from_the_stack_with_no_layer": -0.003}, "r2SCAN": {"vacuum_step_hafnia_less_silica_eV": -0.77, "slab_gap_eV": 3.678, "highest_filled_state_shares": {"O": 0.94, "Si": 0.04, "Hf": 0.0, "Mg": 0.02, "Ta": 0.0}, "lowest_empty_state_shares": {"O": 0.45, "Si": 0.01, "Hf": 0.36, "Mg": 0.01, "Ta": 0.17}, "threshold_shift_V": -0.496, "largest_force_left_eV_per_angstrom": 0.103, "dopants": {"Mg": {"effective_coordination_number": 4.28, "oxygen_bond_angstrom": 2.006, "share_of_its_oxygens_on_Si": 0.58, "share_of_its_oxygens_on_Hf": 0.5}, "Ta": {"effective_coordination_number": 4.52, "oxygen_bond_angstrom": 1.908, "share_of_its_oxygens_on_Si": 0.22, "share_of_its_oxygens_on_Hf": 0.56}}, "Si_O_Si_bridges": 41, "oxygens_on_one_Si": 15, "O_O_bonds": 0}, "structure_from_the_learned_potentials": {"cell_angstrom": [10.5, 10.5, 29.0], "elements": "O O Si O O O O O O Si Si O Si Si Si O O O Si O O O Si O O O Si Si O O Si O O O Si O Si O O Si O O O O O Si O Si O Si Si O O Si Si Si O O O O O Si O O O O Si Si O O O O Hf O O Hf Hf O O Hf O O O Hf O O O O O O O O O Hf O O O Hf Hf O O Hf O Hf O O Hf O Hf O Hf O O O Hf O Hf Hf O O O O O Hf Hf O Hf Hf Hf Hf O O O O O O Hf O O O O Hf O O O O O Mg O O Mg Ta Mg O Mg O O Mg O O O Mg Ta", "tags": "0111101110000010111110111110000101101110001000100110001101101110110101012112212111112221121122221122211112222121211112222211211211111122112222221111111111111111111", "positions_angstrom": [[4.499, 5.243, 8.29], [1.847, 2.597, 10.095], [7.733, 5.785, 12.974], [9.068, 7.478, 19.441], [4.258, 9.353, 12.332], [5.368, 9.921, 8.12], [7.82, 10.015, 14.75], [1.89, 8.364, 11.667], [8.266, 4.387, 13.473], [0.792, 3.009, 8.94], [7.914, 2.068, 6.666], [8.447, 5.785, 8.799], [2.76, 0.124, 5.926], [0.438, 2.083, 6.156], [9.694, 7.215, 11.179], [2.792, 8.955, 5.512], [2.394, 3.029, 12.643], [0.457, 6.289, 11.182], [2.252, 4.423, 13.544], [9.497, 8.114, 9.812], [2.377, 5.866, 12.73], [0.823, 3.657, 5.771], [2.946, 9.602, 11.501], [6.008, 1.095, 10.147], [9.47, 8.656, 12.102], [8.381, 6.33, 11.498], [1.681, 2.044, 11.62], [3.788, 9.513, 8.313], [1.086, 4.467, 8.222], [6.609, 2.054, 5.661], [2.963, 7.455, 6.343], [2.859, 6.491, 10.121], [4.731, 3.863, 6.036], [6.195, 5.609, 12.472], [4.338, 5.917, 9.756], [4.02, 1.155, 5.507], [5.124, 4.43, 12.253], [6.689, 0.58, 12.651], [7.273, 9.022, 10.512], [8.201, 5.135, 7.342], [9.337, 1.757, 5.913], [6.716, 5.608, 6.773], [0.029, 2.078, 11.929], [8.079, 3.522, 7.37], [2.84, 0.066, 7.545], [6.01, 0.874, 8.536], [5.431, 7.09, 9.976], [5.057, 2.26, 6.194], [9.622, 5.495, 6.572], [9.392, 1.896, 10.745], [6.53, 1.743, 11.559], [3.342, 8.028, 7.82], [1.396, 0.926, 5.466], [5.08, 5.308, 6.761], [6.952, 0.718, 14.288], [0.54, 8.204, 16.273], [7.493, 1.018, 7.857], [2.152, 0.509, 11.707], [4.164, 4.474, 13.566], [1.676, 6.366, 6.36], [4.469, 4.693, 10.814], [8.811, 9.351, 10.678], [9.814, 2.913, 9.599], [4.261, 6.503, 5.962], [3.57, 9.58, 9.928], [0.598, 4.303, 13.905], [0.707, 5.04, 6.709], [1.993, 6.747, 11.451], [0.707, 1.94, 7.738], [5.623, 2.9, 12.155], [5.08, 1.998, 7.806], [8.007, 2.389, 11.35], [9.121, 4.652, 21.996], [7.288, 2.487, 17.565], [5.874, 2.106, 19.718], [3.869, 2.065, 23.101], [7.369, 2.066, 23.103], [1.827, 2.068, 19.328], [5.618, 6.014, 23.476], [4.496, 4.886, 15.654], [2.186, 10.111, 19.88], [4.172, 5.139, 17.615], [9.236, 4.951, 19.858], [8.966, 9.016, 18.076], [0.365, 8.788, 21.72], [9.122, 3.21, 23.525], [3.869, 8.787, 21.716], [2.0, 4.817, 19.903], [1.118, 9.606, 15.69], [3.873, 6.066, 21.517], [1.128, 6.842, 15.671], [6.367, 5.423, 15.373], [7.364, 8.786, 21.718], [9.114, 9.9, 22.003], [7.367, 6.068, 21.517], [9.115, 0.766, 23.475], [0.54, 5.337, 17.934], [0.502, 6.643, 19.439], [5.617, 9.904, 22.006], [7.374, 3.537, 21.709], [2.118, 3.207, 23.519], [0.476, 3.502, 19.017], [5.325, 10.027, 19.879], [5.659, 3.518, 18.372], [4.016, 2.263, 17.938], [0.37, 6.068, 21.516], [5.622, 4.654, 21.994], [5.618, 0.769, 23.482], [0.366, 7.311, 23.106], [9.48, 2.236, 19.419], [3.868, 7.312, 23.106], [7.279, 10.272, 18.018], [9.113, 8.456, 23.53], [5.628, 4.847, 19.911], [7.491, 3.738, 15.889], [5.436, 7.304, 19.255], [7.457, 6.16, 19.319], [0.368, 2.064, 23.099], [2.117, 6.012, 23.472], [3.872, 3.536, 21.707], [2.118, 0.765, 23.472], [0.365, 0.817, 21.516], [7.997, 7.014, 13.967], [7.723, 1.297, 19.345], [7.364, 7.311, 23.107], [0.44, 8.213, 17.916], [0.572, 4.899, 15.946], [2.117, 9.899, 22.0], [5.717, 9.028, 18.268], [3.781, 6.083, 19.431], [2.366, 7.363, 19.375], [9.079, 4.932, 15.953], [0.597, 2.923, 16.945], [9.082, 10.126, 19.847], [3.875, 0.817, 21.518], [2.117, 8.455, 23.528], [3.595, 0.897, 19.499], [7.601, 2.179, 14.616], [7.365, 0.817, 21.519], [0.37, 3.537, 21.705], [5.614, 8.458, 23.534], [2.121, 4.651, 21.994], [9.118, 6.014, 23.474], [5.62, 3.212, 23.52], [10.143, 0.292, 17.532], [9.341, 0.324, 10.367], [7.104, 4.955, 17.789], [0.392, 0.596, 19.537], [7.318, 7.728, 17.624], [2.589, 1.37, 15.616], [8.904, 8.695, 14.075], [0.664, 1.039, 16.123], [9.606, 3.018, 13.558], [5.265, 3.121, 16.014], [5.423, 8.88, 10.903], [5.457, 0.662, 14.985], [2.536, 4.532, 15.219], [7.912, 6.695, 15.938], [10.231, 1.485, 14.681], [9.402, 8.207, 15.988], [4.253, 10.244, 17.44], [7.366, 6.971, 9.756], [4.274, 1.289, 16.288]]}, "structure_after_r2SCAN": {"cell_angstrom": [10.5, 10.5, 29.0], "elements": "O O Si O O O O O O Si Si O Si Si Si O O O Si O O O Si O O O Si Si O O Si O O O Si O Si O O Si O O O O O Si O Si O Si Si O O Si Si Si O O O O O Si O O O O Si Si O O O O Hf O O Hf Hf O O Hf O O O Hf O O O O O O O O O Hf O O O Hf Hf O O Hf O Hf O O Hf O Hf O Hf O O O Hf O Hf Hf O O O O O Hf Hf O Hf Hf Hf Hf O O O O O O Hf O O O O Hf O O O O O Mg O O Mg Ta Mg O Mg O O Mg O O O Mg Ta", "tags": "0111101110000010111110111110000101101110001000100110001101101110110101012112212111112221121122221122211112222121211112222211211211111122112222221111111111111111111", "positions_angstrom": [[4.499, 5.243, 8.29], [1.869, 2.569, 10.072], [8.025, 5.62, 12.87], [9.332, 7.171, 19.54], [4.486, 9.536, 12.246], [5.368, 9.921, 8.12], [8.057, 9.872, 14.735], [2.165, 8.307, 11.862], [8.694, 4.239, 13.104], [0.792, 3.009, 8.94], [7.914, 2.068, 6.666], [8.447, 5.785, 8.799], [2.76, 0.124, 5.926], [0.438, 2.083, 6.156], [9.857, 7.232, 11.183], [2.792, 8.955, 5.512], [2.574, 2.956, 12.593], [0.607, 6.314, 11.376], [2.504, 4.285, 13.601], [9.78, 8.138, 9.817], [2.575, 5.77, 12.843], [0.823, 3.657, 5.771], [3.093, 9.614, 11.525], [5.995, 0.946, 10.165], [9.576, 8.66, 12.102], [8.514, 6.372, 11.429], [1.759, 2.007, 11.601], [3.788, 9.513, 8.313], [1.086, 4.467, 8.222], [6.609, 2.054, 5.661], [2.963, 7.455, 6.343], [2.949, 6.41, 10.224], [4.731, 3.863, 6.036], [6.448, 5.425, 12.509], [4.428, 5.894, 9.787], [4.02, 1.155, 5.507], [5.315, 4.32, 12.257], [6.954, 0.491, 12.626], [7.458, 8.982, 10.39], [8.201, 5.135, 7.342], [9.337, 1.757, 5.913], [6.716, 5.608, 6.773], [0.105, 2.059, 11.947], [8.079, 3.522, 7.37], [2.84, 0.066, 7.545], [6.01, 0.874, 8.536], [5.488, 7.104, 9.981], [5.057, 2.26, 6.194], [9.622, 5.495, 6.572], [9.458, 1.908, 10.761], [6.605, 1.624, 11.543], [3.342, 8.028, 7.82], [1.396, 0.926, 5.466], [5.08, 5.308, 6.761], [7.211, 0.591, 14.262], [0.802, 7.935, 16.34], [7.493, 1.018, 7.857], [2.198, 0.464, 11.695], [4.38, 4.372, 13.601], [1.676, 6.366, 6.36], [4.678, 4.663, 10.823], [8.988, 9.346, 10.637], [9.847, 2.955, 9.629], [4.261, 6.503, 5.962], [3.562, 9.547, 9.912], [0.875, 4.134, 14.008], [0.707, 5.04, 6.709], [2.169, 6.7, 11.604], [0.707, 1.94, 7.738], [5.673, 2.746, 12.164], [5.08, 1.998, 7.806], [7.995, 2.332, 11.172], [9.405, 4.34, 22.09], [7.534, 2.128, 17.696], [6.134, 1.797, 19.853], [4.153, 1.753, 23.195], [7.653, 1.754, 23.197], [2.113, 1.771, 19.451], [5.902, 5.702, 23.57], [4.784, 4.596, 15.734], [2.466, 9.802, 19.965], [4.454, 4.842, 17.7], [9.531, 4.642, 19.958], [9.239, 8.698, 18.163], [0.649, 8.476, 21.814], [9.406, 2.897, 23.619], [4.153, 8.475, 21.811], [2.283, 4.52, 19.987], [1.397, 9.335, 15.771], [4.157, 5.754, 21.612], [1.394, 6.555, 15.785], [6.675, 5.104, 15.473], [7.648, 8.474, 21.812], [9.398, 9.588, 22.097], [7.651, 5.755, 21.612], [9.399, 0.454, 23.57], [0.759, 5.038, 18.031], [0.768, 6.345, 19.534], [5.901, 9.592, 22.1], [7.658, 3.225, 21.804], [2.402, 2.895, 23.613], [0.752, 3.203, 19.132], [5.585, 9.705, 19.946], [5.906, 3.182, 18.499], [4.313, 1.889, 18.021], [0.654, 5.756, 21.61], [5.906, 4.342, 22.088], [5.902, 0.457, 23.576], [0.65, 6.999, 23.2], [9.75, 1.928, 19.518], [4.152, 7.0, 23.2], [7.559, 9.947, 18.135], [9.397, 8.143, 23.624], [5.89, 4.537, 20.006], [7.747, 3.424, 16.094], [5.733, 6.986, 19.332], [7.734, 5.85, 19.412], [0.652, 1.752, 23.194], [2.401, 5.7, 23.566], [4.156, 3.224, 21.802], [2.402, 0.453, 23.567], [0.649, 0.505, 21.61], [8.3, 6.772, 13.971], [8.002, 0.975, 19.463], [7.648, 6.999, 23.201], [0.694, 7.912, 17.985], [0.885, 4.601, 16.053], [2.401, 9.587, 22.095], [6.0, 8.715, 18.338], [4.057, 5.787, 19.52], [2.64, 7.056, 19.446], [9.372, 4.538, 15.905], [0.906, 2.625, 17.065], [9.373, 9.814, 19.937], [4.159, 0.505, 21.613], [2.401, 8.142, 23.623], [3.868, 0.584, 19.609], [7.871, 2.054, 14.614], [7.649, 0.505, 21.613], [0.654, 3.225, 21.8], [5.898, 8.146, 23.629], [2.405, 4.339, 22.088], [9.402, 5.702, 23.568], [5.904, 2.899, 23.615], [10.396, 0.012, 17.602], [9.488, 0.334, 10.35], [7.401, 4.596, 17.92], [0.672, 0.297, 19.628], [7.617, 7.393, 17.677], [2.851, 1.074, 15.708], [9.122, 8.511, 14.113], [0.92, 0.764, 16.195], [9.861, 2.893, 13.702], [5.532, 2.841, 16.136], [5.58, 8.985, 10.782], [5.717, 0.517, 14.951], [2.823, 4.256, 15.296], [8.222, 6.392, 15.918], [10.505, 1.285, 14.763], [9.666, 7.961, 16.025], [4.591, 9.864, 17.392], [7.418, 6.957, 9.793], [4.551, 0.969, 16.336]]}, "run_times": ["melt and quench of 2 cells with the learned potential PET-MAD, 64 runs (163 atoms): 2,509 to 5,820 s each on 4 vCPUs (AMD EPYC, Intel Xeon).", "r²SCAN relaxation, 128 runs (163 atoms): 96 to 949 s each on 16 vCPUs (AMD EPYC, Intel Xeon).", "HSE06 single point, 4 runs (163 atoms): 372 to 1,101 s each on 16 vCPUs (AMD EPYC, Intel Xeon)."]}